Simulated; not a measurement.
{"formula": "SrZnF4", "space_group": "Cmc2_1", "property": "piezoelectric response", "method": {"name": "r²SCAN, from the Berry phases and stresses of strained cells, the Born charges and the vibrations at Γ, at 0 K", "program": "dft", "known_error": "In our tests of r²SCAN on three crystals like wurtzite, d₃₃ was 2 to 20% from the measured one, and a soft crystal's coefficients, or those whose electrons' and atoms' parts largely cancel, can be much further off."}, "notes": ["The coefficients are the independent ones of one domain, in Voigt's notation, with x along a and y in the plane of a and b. e is for a held strain, and d for a free crystal. Both change sign in the inverted crystal.", "The remaining notes are on the crystal's structure and ground state.", "The gap of a halide in r²SCAN is typically 25 to 35% too narrow, by our tests."], "values": {"largest_longitudinal_e_C_per_m2": 0.55, "largest_longitudinal_d_pC_per_N": 14.1, "largest_shear_d_pC_per_N": 37.9, "size_of_hydrostatic_d_pC_per_N": 2.2, "largest_longitudinal_g_mV_m_per_N": 99.3, "largest_thickness_coupling_k2_percent": 2.7, "largest_shear_thickness_coupling_k2_percent": 17.9, "largest_clamped_film_e31f_C_per_m2": 1.07, "largest_harvesting_figure_GPa": 9.3, "e_C_per_m2": {"e15": 0.08, "e24": 0.81, "e31": 0.13, "e32": -0.02, "e33": -0.39}, "d_pC_per_N": {"d15": 1.7, "d24": 37.9, "d31": 3.6, "d32": 2.4, "d33": -8.3}, "elastic_constants_GPa": {"C11": 168, "C12": 49.9, "C13": 72.7, "C22": 88.6, "C23": 50.2, "C33": 94.0, "C44": 21.3, "C55": 45.5, "C66": 28.0}}, "structure": {"cell": {"a": 4.013, "b": 14.542, "c": 5.621}, "sites": [["Sr", "4a", 0, 0.1598, 0], ["Zn", "4a", 0, 0.415, 0.0525], ["F", "4a", 0, 0.0856, 0.5807], ["F", "4a", 0, 0.2966, 0.2541], ["F", "4a", 0, 0.3338, 0.7694], ["F", "4a", 0, 0.4624, 0.4048]], "relaxed_in": "r²SCAN", "starting_structure": "a calculated one from the Alexandria database"}, "ground_state": {"method": "r²SCAN", "program": "dft", "energy_above_hull_meV_per_atom": 15, "magnetic_order": "none"}, "notes_on_the_results": {"notes": ["The longitudinal e is largest in size along (x, y, z) = (0.00, 0.85, 0.52), at +0.55 C/m². Of that, +0.04 comes from the electrons with the atoms held, and +0.51 from the atoms' shifts, to which the vibration at 65 cm⁻¹ (49% Sr, 38% F and 13% Zn, by kinetic energy) gives +0.61.", "A plate's most nearly longitudinal thickness vibration has a coupling k² of up to 2.7%, with the plate's normal along (x, y, z) = (0.00, 0.85, 0.52). Along it, the static permittivity with the cell held is 14.0, and the stiffness against stretching is 91 GPa. A shear thickness vibration's k² is up to 17.9%, with the normal along b. Its motion is along (x, y, z) = (0.00, 0.00, 1.00), with an e of 0.81 C/m² in size and a stiffness at zero field of 21.3 GPa. The static permittivity along that normal is 15.8.", "In a film that its substrate holds in the plane, the transverse coefficient e₃₁,f, which is the charge on its faces for a stretch in the plane, is up to 1.07 C/m² in size, with the film's normal along (x, y, z) = (0.00, 0.83, 0.56). With that normal, e₃₁,f is −1.07 C/m² for a stretch along (x, y, z) = (0.00, −0.56, 0.83), against −0.34 for one across that. Of the −1.07, −0.06 comes from the electrons with the atoms held, and −1.01 from the atoms' shifts, to which the vibration at 65 cm⁻¹ (49% Sr, 38% F and 13% Zn, by kinetic energy) gives −0.95. The harvesting figure e₃₁,f²/ε is up to 9.3 GPa, with the normal along (x, y, z) = (0.00, 0.80, 0.59), where the film's relative permittivity is 13.8.", "In size, the largest longitudinal d is 14.1 pC/N, along (x, y, z) = (0.00, 0.85, 0.53). The largest voltage coefficient g of a plate with electrodes on its faces, which is d over the free crystal's permittivity, both along its normal, is 99.3 mV m/N, along c. The largest shear coefficient of any cut is 37.9 pC/N in size, with the field along b, and the shear in a plane that contains the field. The hydrostatic coefficient, which is the polarisation that an equal pressure on all sides gives, is 2.2 pC/N in size. For a field along the polar axis, in whichever sense gives the larger result, the least of the three principal strain coefficients is −3.6 pC/N."]}, "run_times": {"this_property": ["r²SCAN DFPT Γ-point phonons, permittivity and Born charges with their ground state (12 atoms, 60 k-points, further k-points of its own for the field's response): 28 s on 16 vCPUs (Intel Xeon).", "r²SCAN single point with Berry-phase polarisation, 7 runs (12 atoms, 180 k-points): 17 to 23 s each on 4 vCPUs (Intel Xeon), summing to 2.2 min.", "Together these used 16 vCPU-minutes."]}}